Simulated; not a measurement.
{"material": "amorphous SiO₂/largely crystalline HfO₂ with an oxide layer of 75% Sc and 25% La", "family": "dipole layers between amorphous silica and largely crystalline hafnia", "design": {"dopant": "La", "codopant": "Sc", "share": 75}, "added_cations_1e14_per_cm2": {"La": 1.81, "Sc": 5.44}, "method": "Learned potentials made this structure. NEP89 quenched the two films, and PET-MAD relaxed them, and then, with every mass set to 25 u, melted the middle of the stack at 5000 K, held it at 3200 K for 4.5 ps, cooled it to 1400 K in 9 ps and then to 100 K, and relaxed it. r²SCAN at 500 eV (PAW, Γ point, dipole correction) then relaxed it for up to 12 steps, towards 0.12 eV/Å. Atoms tagged 0 stayed where the potentials put them, and those tagged 2 moved as one body. The undoped stacks' and crystalline oxides' values were calculated beforehand in the DFT code, with the same PAW files. A threshold shift is the vacuum step of a blank, which is the same stack with a layer of HfO₂, less this stack's.", "check_against_measurements": "This method missed its check: for six elements, differences between mean shifts were 0.32 V off, where 0.25 was allowed and predicting no change gives 0.44. That supports a large change's direction, and not its size. The other quantities are unchecked. Measured with Sc alone, in other stacks: −0.05 V for a whole film of its oxide, with fixed charge taken out (Adachi et al., ECS Transactions 11(4), 157, 2007).", "limits": "There is no silicon channel, gate metal or fixed charge, and the layer was put at the interface by hand. The potentials have no explicit long-range electrostatics. PET-MAD's energies favour large dipoles more than r²SCAN's do, so it probably exaggerates differences between layers. The slab's free faces can set its gap. The melt's height is fixed by an assumed volume for each oxide, which the added thickness mostly repeats.", "note": "This is one small glass. Its step scatters from glass to glass by 0.6 to 1.2 V, depending on the layer, so only the mean of many is a prediction. A state's shares are as the DFT code divides it among the atoms, and another division would give other shares.", "zero_of_the_shifts": "The blank only adds HfO₂ to HfO₂, which should shift nothing, yet its vacuum step lies 0.26 ± 0.05 V from that of the stack with no layer, for an unknown cause. So the zero of these shifts is unsure by about that much, and those from the blank were mostly more negative than the measured ones.", "threshold_shift_of_all_cells_V": {"mean": -0.344, "standard_error": 0.061, "cells": 128, "mean_from_the_stack_with_no_layer": -0.079}, "r2SCAN": {"vacuum_step_hafnia_less_silica_eV": -1.471, "slab_gap_eV": 4.133, "highest_filled_state_shares": {"Si": 0.01, "O": 0.92, "Hf": 0.05, "La": 0.01, "Sc": 0.0}, "lowest_empty_state_shares": {"Si": 0.02, "O": 0.21, "Hf": 0.03, "La": 0.02, "Sc": 0.72}, "threshold_shift_V": -0.461, "largest_force_left_eV_per_angstrom": 0.223, "dopants": {"La": {"effective_coordination_number": 5.21, "oxygen_bond_angstrom": 2.429, "share_of_its_oxygens_on_Si": 0.69, "share_of_its_oxygens_on_Hf": 0.38}, "Sc": {"effective_coordination_number": 4.85, "oxygen_bond_angstrom": 2.068, "share_of_its_oxygens_on_Si": 0.34, "share_of_its_oxygens_on_Hf": 0.72}}, "Si_O_Si_bridges": 41, "oxygens_on_one_Si": 15, "O_O_bonds": 0}, "structure_from_the_learned_potentials": {"cell_angstrom": [10.5, 10.5, 29.0], "elements": "Si O O O O Si Si O O O Si O Si O O Si Si O Si Si O O O O O O O Si O O Si O O O O O O O Si O Si Si O O Si O Si O O O O Si O O O O Si O O O Si O O Si O O Si O O Si Si Si O Hf Hf O O O O O O O O Hf O Hf O O O O O Hf O Hf O Hf O O O O O Hf Hf O O Hf Hf O O O O O Hf Hf O O O O Hf Hf O O O O Hf Hf O O O O Hf Hf O O Hf Hf O Hf Hf O O O Hf O La Sc O O Sc Sc Sc O O O La Sc O O Sc O O O O O", "tags": "00000101101101110010101010110010110000110110010101101101111000011010010022122212111111222121212112212111221211122211112212211211122222211221221111111111111111111111", "positions_angstrom": [[2.89, 8.423, 5.924], [7.888, 6.806, 6.272], [8.286, 2.009, 7.251], [9.665, 8.575, 5.776], [4.387, 8.602, 5.349], [2.529, 3.405, 16.165], [6.776, 9.222, 8.806], [3.951, 2.33, 10.435], [2.158, 4.171, 11.056], [8.072, 8.752, 7.942], [1.574, 0.957, 12.557], [0.078, 5.701, 10.685], [1.938, 3.24, 6.991], [6.919, 0.092, 9.646], [9.221, 4.506, 15.152], [9.212, 6.134, 9.961], [1.843, 8.073, 8.465], [3.144, 2.26, 6.512], [7.628, 7.571, 11.047], [1.388, 6.0, 6.466], [6.537, 2.412, 10.778], [4.971, 0.527, 5.759], [0.091, 9.027, 11.938], [1.742, 9.541, 5.567], [0.314, 4.107, 12.912], [8.966, 5.626, 8.46], [7.873, 5.812, 11.007], [2.556, 7.199, 14.048], [0.643, 9.047, 7.924], [0.4, 2.81, 6.687], [10.2, 1.707, 10.296], [2.182, 4.626, 6.228], [9.02, 7.721, 10.166], [0.566, 5.72, 17.687], [7.006, 9.18, 5.514], [5.868, 2.868, 6.203], [1.496, 6.551, 7.997], [10.315, 5.756, 6.168], [3.068, 9.452, 16.04], [6.488, 8.082, 9.976], [8.16, 8.385, 6.347], [7.234, 0.91, 10.992], [8.607, 2.715, 13.434], [10.125, 0.452, 6.296], [8.85, 5.644, 6.837], [9.967, 3.309, 10.551], [0.329, 9.528, 6.386], [1.989, 8.354, 10.053], [4.987, 1.571, 8.263], [8.912, 0.978, 10.997], [2.254, 7.525, 12.487], [9.874, 1.693, 7.268], [1.071, 1.372, 11.038], [2.406, 10.089, 12.244], [2.157, 7.042, 5.489], [7.016, 0.273, 12.434], [1.64, 8.746, 11.624], [4.404, 4.289, 9.316], [0.184, 0.876, 13.467], [5.635, 9.435, 7.679], [4.702, 1.822, 6.67], [6.578, 3.609, 8.565], [3.113, 8.473, 7.541], [0.545, 4.305, 11.364], [2.327, 2.145, 13.328], [1.97, 3.516, 8.576], [3.035, 3.558, 9.817], [10.328, 1.296, 8.753], [8.047, 4.34, 6.373], [5.338, 2.819, 9.386], [7.188, 3.207, 7.095], [5.518, 9.542, 6.065], [3.45, 2.063, 21.824], [10.449, 0.592, 23.217], [1.841, 7.144, 18.535], [6.945, 2.062, 21.828], [5.194, 4.55, 23.593], [5.2, 6.991, 23.644], [3.717, 1.135, 18.433], [5.201, 9.799, 23.59], [1.5, 9.797, 15.968], [8.866, 5.737, 19.403], [4.265, 0.033, 15.927], [3.288, 10.044, 19.497], [6.385, 4.015, 13.579], [8.675, 1.962, 18.032], [10.446, 4.59, 21.636], [10.444, 7.314, 21.831], [10.454, 9.841, 21.632], [3.437, 5.868, 14.041], [1.702, 9.796, 23.588], [7.056, 4.503, 19.314], [3.446, 4.591, 21.638], [5.323, 7.69, 17.862], [10.447, 2.065, 21.83], [0.012, 4.57, 19.495], [1.462, 0.519, 19.525], [3.447, 7.311, 21.834], [8.695, 4.55, 23.592], [8.597, 3.286, 19.922], [6.951, 7.31, 21.825], [0.074, 2.741, 14.528], [10.474, 5.834, 15.798], [1.808, 8.588, 19.99], [1.701, 1.738, 23.64], [3.45, 0.592, 23.215], [7.562, 3.149, 15.184], [8.693, 6.994, 23.651], [5.134, 9.034, 19.74], [7.11, 8.81, 17.984], [8.677, 8.606, 19.989], [3.453, 9.836, 21.633], [6.948, 5.844, 23.22], [8.696, 3.18, 22.119], [6.652, 1.062, 18.265], [3.75, 6.403, 18.462], [4.021, 3.124, 15.58], [8.783, 0.684, 19.749], [6.946, 0.594, 23.219], [8.697, 8.43, 22.116], [2.8, 3.804, 17.717], [1.695, 4.546, 23.592], [8.701, 9.803, 23.584], [5.242, 3.776, 19.862], [10.108, 9.25, 16.171], [1.696, 8.427, 22.116], [0.111, 8.34, 18.101], [3.35, 8.437, 14.788], [6.442, 1.512, 15.43], [5.195, 1.743, 23.646], [5.196, 3.182, 22.118], [5.2, 8.428, 22.117], [1.691, 6.988, 23.646], [6.948, 9.84, 21.635], [10.442, 5.842, 23.222], [7.084, 10.064, 19.514], [1.751, 3.308, 20.028], [1.698, 3.18, 22.116], [3.444, 5.842, 23.224], [9.2, 7.341, 16.303], [8.695, 1.743, 23.646], [6.948, 4.588, 21.637], [10.329, 9.862, 19.479], [9.694, 0.119, 17.562], [6.291, 9.599, 14.65], [5.077, 1.624, 16.901], [1.57, 2.078, 16.207], [1.617, 5.852, 19.951], [3.382, 4.618, 19.546], [7.642, 3.806, 12.15], [8.513, 7.328, 18.291], [10.404, 3.01, 18.198], [5.624, 7.924, 16.0], [1.12, 7.165, 14.863], [3.912, 3.855, 13.292], [9.099, 9.94, 12.791], [7.662, 8.233, 12.478], [1.486, 4.335, 15.303], [1.726, 2.098, 18.345], [3.242, 8.821, 17.633], [8.758, 9.667, 14.744], [6.6, 6.259, 18.403], [9.162, 2.088, 15.922], [7.35, 3.532, 17.436]]}, "structure_after_r2SCAN": {"cell_angstrom": [10.5, 10.5, 29.0], "elements": "Si O O O O Si Si O O O Si O Si O O Si Si O Si Si O O O O O O O Si O O Si O O O O O O O Si O Si Si O O Si O Si O O O O Si O O O O Si O O O Si O O Si O O Si O O Si Si Si O Hf Hf O O O O O O O O Hf O Hf O O O O O Hf O Hf O Hf O O O O O Hf Hf O O Hf Hf O O O O O Hf Hf O O O O Hf Hf O O O O Hf Hf O O O O Hf Hf O O Hf Hf O Hf Hf O O O Hf O La Sc O O Sc Sc Sc O O O La Sc O O Sc O O O O O", "tags": "00000101101101110010101010110010110000110110010101101101111000011010010022122212111111222121212112212111221211122211112212211211122222211221221111111111111111111111", "positions_angstrom": [[2.89, 8.423, 5.924], [7.888, 6.806, 6.272], [8.286, 2.009, 7.251], [9.665, 8.575, 5.776], [4.387, 8.602, 5.349], [2.706, 2.852, 15.748], [6.776, 9.222, 8.806], [3.947, 2.345, 10.461], [2.157, 4.164, 11.083], [8.072, 8.752, 7.942], [1.606, 0.711, 12.386], [0.107, 5.73, 10.573], [1.938, 3.24, 6.991], [6.945, 0.101, 9.581], [9.35, 3.86, 15.208], [9.21, 6.162, 9.935], [1.843, 8.073, 8.465], [3.144, 2.26, 6.512], [7.493, 7.441, 10.984], [1.388, 6.0, 6.466], [6.549, 2.357, 10.756], [4.971, 0.527, 5.759], [0.132, 8.709, 11.929], [1.742, 9.541, 5.567], [0.177, 4.535, 12.972], [8.966, 5.626, 8.46], [7.862, 5.72, 10.907], [2.799, 6.84, 13.79], [0.643, 9.047, 7.924], [0.4, 2.81, 6.687], [10.258, 1.672, 10.296], [2.182, 4.626, 6.228], [8.918, 7.727, 10.187], [0.622, 5.128, 17.128], [7.006, 9.18, 5.514], [5.868, 2.868, 6.203], [1.496, 6.551, 7.997], [10.315, 5.756, 6.168], [3.258, 9.027, 15.654], [6.41, 8.055, 9.922], [8.16, 8.385, 6.347], [7.275, 0.858, 10.948], [8.803, 2.461, 13.173], [10.125, 0.452, 6.296], [8.85, 5.644, 6.837], [10.096, 3.257, 10.723], [0.329, 9.528, 6.386], [2.037, 8.296, 10.021], [4.987, 1.571, 8.263], [8.941, 0.952, 10.914], [2.291, 7.194, 12.294], [9.874, 1.693, 7.268], [1.128, 1.109, 10.874], [2.452, 9.846, 12.186], [2.157, 7.042, 5.489], [7.093, 0.077, 12.31], [1.677, 8.507, 11.593], [4.404, 4.279, 9.317], [0.216, 0.547, 13.259], [5.635, 9.435, 7.679], [4.702, 1.822, 6.67], [6.578, 3.609, 8.565], [3.113, 8.473, 7.541], [0.573, 4.437, 11.43], [2.221, 1.999, 13.096], [1.97, 3.516, 8.576], [3.023, 3.572, 9.818], [10.328, 1.296, 8.753], [8.047, 4.34, 6.373], [5.344, 2.809, 9.376], [7.188, 3.207, 7.095], [5.518, 9.542, 6.065], [3.563, 1.373, 21.302], [10.562, -0.098, 22.695], [1.948, 6.486, 17.94], [7.058, 1.372, 21.307], [5.307, 3.86, 23.072], [5.313, 6.301, 23.123], [3.86, 0.519, 18.069], [5.314, 9.109, 23.068], [1.716, 9.441, 15.558], [8.972, 5.081, 18.89], [4.477, -0.429, 15.657], [3.413, 9.369, 19.011], [6.57, 3.735, 13.424], [8.797, 1.28, 17.647], [10.559, 3.9, 21.115], [10.557, 6.624, 21.31], [10.567, 9.151, 21.111], [3.647, 5.504, 13.696], [1.815, 9.106, 23.066], [7.161, 3.87, 18.858], [3.56, 3.901, 21.117], [5.435, 6.994, 17.386], [10.56, 1.375, 21.309], [0.13, 3.952, 18.95], [1.597, -0.158, 19.052], [3.56, 6.621, 21.312], [8.808, 3.86, 23.071], [8.698, 2.616, 19.421], [7.064, 6.62, 21.304], [0.148, 2.274, 14.448], [10.637, 5.313, 15.15], [1.918, 7.898, 19.46], [1.814, 1.048, 23.119], [3.563, -0.098, 22.694], [7.628, 2.637, 14.906], [8.806, 6.304, 23.13], [5.274, 8.329, 19.25], [7.25, 8.149, 17.408], [8.801, 7.897, 19.445], [3.566, 9.146, 21.112], [7.061, 5.154, 22.699], [8.809, 2.49, 21.597], [6.796, 0.379, 17.84], [3.857, 5.746, 17.931], [4.189, 2.592, 15.16], [8.902, -0.023, 19.298], [7.059, -0.096, 22.698], [8.81, 7.74, 21.595], [3.001, 3.133, 17.306], [1.808, 3.856, 23.071], [8.814, 9.113, 23.063], [5.348, 3.105, 19.362], [10.378, 8.659, 15.698], [1.81, 7.737, 21.595], [0.237, 7.703, 17.562], [3.636, 8.128, 14.344], [6.55, 1.006, 15.078], [5.308, 1.053, 23.125], [5.309, 2.492, 21.597], [5.313, 7.738, 21.596], [1.804, 6.299, 23.125], [7.061, 9.15, 21.114], [10.556, 5.152, 22.7], [7.217, 9.326, 19.006], [1.865, 2.676, 19.532], [1.811, 2.49, 21.595], [3.557, 5.152, 22.702], [9.36, 6.783, 15.681], [8.808, 1.053, 23.124], [7.061, 3.898, 21.116], [10.467, 9.178, 18.982], [9.903, -0.494, 17.126], [6.443, 9.024, 14.445], [5.288, 1.164, 16.644], [1.691, 1.565, 15.795], [1.726, 5.218, 19.388], [3.502, 4.012, 19.065], [7.871, 3.695, 12.022], [8.659, 6.641, 17.691], [10.534, 2.348, 17.739], [5.691, 7.178, 15.542], [1.489, 6.836, 14.805], [4.141, 3.472, 12.992], [9.146, 9.77, 12.622], [7.457, 7.961, 12.461], [1.699, 3.858, 14.961], [1.865, 1.441, 17.916], [3.379, 8.222, 17.156], [8.919, 9.246, 14.476], [6.736, 5.586, 17.886], [9.217, 1.423, 15.569], [7.33, 2.843, 17.043]]}, "run_times": ["melt and quench of 2 cells with the learned potential PET-MAD, 64 runs (164 atoms): 1,986 to 5,424 s each on 4 vCPUs (AMD EPYC, Intel Xeon).", "r²SCAN relaxation, 128 runs (164 atoms): 110 to 802 s each on 16 vCPUs (AMD EPYC, Intel Xeon).", "HSE06 single point, 4 runs (164 atoms): 373 to 626 s each on 16 vCPUs (AMD EPYC, Intel Xeon)."]}